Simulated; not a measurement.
{"property": "core-level binding energies and their shifts (XPS)", "surface": "bare Si(100), with buckled dimers (p(2×2))", "species": "CH3F (fluoromethane), adsorbed whole. Its F is bonded to 1 Si of the surface.", "structure_from": "r²SCAN+rVV10 in our DFT code relaxed it, after a search with a learned potential. It's the lowest structure found in which the adsorbate stays whole, and its reactions, which may lead lower, weren't searched for. In that functional it lies at -0.50 eV from the clean slab and the free adsorbate.", "series": ["Core levels after adsorption of the fluoromethanes on bare Si(100), with buckled dimers (p(2×2)), changing the number of F", "Core levels after adsorption of compounds of C on bare Si(100), with buckled dimers (p(2×2)), changing the ligands", "Core levels after adsorption of CH3F on Si(100), changing how the surface is ended"], "slab": "The slab was cut from the bulk crystal, with 7 atomic layers and an H-capped back. The lowest 2 layers and their H are held. Here its cell has 56 Si, 19 H, C and F in all, on 1.18 nm², which makes 0.85 of the added species per nm². The p(2×2) buckling stands in for the real face's closely related c(4×2).", "definition": "A binding energy is the energy that takes one electron out of that atom's core shell, with the other electrons relaxed and the nuclei held, as in the main line of an X-ray photoelectron spectrum (XPS). It counts from the clean face's vacuum level, with the substrate's own lines held where they are on the clean face, as spectra are aligned in practice. A measured spectrum counts from the sample's Fermi level, and so lies several eV lower, so it's the distances between the lines here, the substrate's included, that compare with one. A shift is this line less the other, so that a positive one is a higher binding energy. Its initial-state part is the change in the depth of the shell's Kohn–Sham level without a hole, and its final-state part is the rest, which is negative where the hole is better screened. Satellites, multiplets and vibrations are left out.", "method": "Plane-wave PAW DFT in VASP 6.6.1, in r²SCAN, HSE06 and PBEsol, all on that one structure, with a cutoff of 450 eV, real-space projectors, Gaussian smearing of 0.05 eV, a shifted 2×2 mesh, and the Coulomb kernel cut off across the vacuum. The PAW files are Si_GW, H, C and F. Each energy is the difference of two self-consistent total energies, with and without the hole (ΔSCF). The hole is spherical and has no spin, and the rest of the core is frozen. The runs have no spin. The electron leaves the slab. Our own classical correction turns the thin slab, with a hole in every cell, into a thick solid with one hole. It treats the hole as a charge in a layered dielectric (after Komsa and Pasquarello, Phys. Rev. Lett. 110, 095505, 2013), whose permittivity is the slab's own answer to a field in r²SCAN. With a hole the bands' fillings are held, with few or no empty bands, so VASP's warnings of too few bands and of their order are expected. The energy is minimised until a step gains under 3 meV, or for at most 16 steps (twice, if those still gain over 30), in PBEsol from the ground state's orbitals, and then in each other functional from the last one's. That aims at the state which grows out of the ground state, though where the hole pulls an empty level down, electrons can drift into it. HSE06 took one point of that mesh, plus r²SCAN's change from there to the whole mesh. Charges are Bader's, from critic2, and count the hole's own. They're only a rough guide to a shift, since a hole makes its atom's basin swell, and the border between two atoms of one element moves easily. So a species' gain of Bader electrons overstates what the hole draws from the slab, most of all where its atom is bonded to the surface. A bond here is a distance within about 0.4 Å of the sum of two covalent radii.", "scale": "The calculation gives only differences, so each functional is made to match one measured line of each element, which no shift depends on: F 1s at 694.31 eV in HF gas (as given by Beach, 1985); C 1s at 290.84 eV in CH4 gas (as given by Wang and Chong, 2025); Si 2p3/2 at 107.1 eV in SiH4 gas (our estimate from the 107.3 eV that Ozaki et al., 2016 give for Si 2p, which we take for the doublet's centre).", "known_errors": "Our lab check was on bare and ended faces of Si, Ge, diamond and SiC, small organic molecules on Si and Ge, and bare III–V faces. r²SCAN missed 31 measured shifts between two lines of one element in one sample by 0.12 eV on average, or 25% of their mean size (HSE06 by 0.12 eV and PBEsol by 0.14 eV), and by 0.6 at most, and had the right sign in 24 of the 25 of 0.2 eV or more. It missed 6 distances between lines of unlike elements by 0.17 eV on average, or 0.06% (HSE06 by 0.16 eV and PBEsol by 0.24 eV), and by 0.3 at most. In a change of those from one species or surface to another it missed by 0.23 eV, or 25% of the changes' mean size. That met our own marks. On the molecules by which we chose the PAW files, r²SCAN's shifts differed on average from those of all-electron PySCF, whose whole core relaxes, by 0.03 eV for F (3%; 8 molecules; 0.01 eV in the final-state part alone), 0.05 eV for C (1%; 10 molecules; 0.03 eV in the final-state part alone) and 0.18 eV for Si (7%; 6 molecules; 0.11 eV in the final-state part alone). In tests on a few insulators and semiconductors, a line moved by 0.03 eV on average and 0.16 at most with the holes twice as far apart, at the same coverage (21 holes, in PBEsol); by 0.03 eV on average and 0.10 at most with a thicker slab (9 holes, in PBEsol); by 0.01 eV on average and 0.08 at most with a finer k-mesh (15 holes, in PBEsol); by 0.03 eV on average and 0.13 at most with a cutoff of 600 eV and exact projectors (9 holes, in r²SCAN). No shift of a surface species from a free molecule was checked against measurements, and such a one also has the error of the face's vacuum level. The lines are for this coverage, and include the field of the species in the other cells. In three PBEsol tests outside metals, a quarter of the coverage moved a line by 0.14 to 0.37 eV, or 14 to 27% of the species' change to the vacuum level. A line also depends on its structure: bonds 0.02 Å shorter moved one molecule's Hf 4f by 0.22 eV.", "substrate": {"about": "Its own lines are of a hole on one atom near the clean slab's middle, which is only 4 Å under its outermost atoms, moved by their initial-state shifts to the mean of that element's atoms there.", "binding_energy_eV": {"Si 2p3/2": {"r²SCAN": 104.24, "HSE06": 104.29, "PBEsol": 104.34}}, "standard_deviation_of_those_atoms'_levels_in_r²SCAN_eV": {"Si": 0.17}, "electronic_permittivity_in_the_slab's_middle_in_r²SCAN": 12.8, "change_of_the_vacuum_level_from_the_clean_face's_in_r²SCAN_eV": -0.47}, "lines": [{"line": "F 1s", "atom": "F1", "which_is": "F in CH3F, bonded to C, and to Si of the surface", "atoms_like_it_with_itself": 1, "bond_lengths_ang": {"C": [1.46], "surface Si": [2.03]}, "height_over_the_clean_face's_outermost_heavy_atom_ang": 1.3, "doubt": "Its energy was slow to settle, probably as electrons drifted into a level that the hole pulls down. So every functional's value may include some or all of that transfer, and a measured line may be split, or lie higher. ", "binding_energy_eV": {"r²SCAN": 692.5, "HSE06": 692.48, "PBEsol": 692.37}, "shifts": [{"from": "free CH3F's F bonded to C", "eV": {"r²SCAN": -0.35, "HSE06": -0.34, "PBEsol": -0.59}, "initial-state_part_in_r²SCAN_eV": 3.05, "final-state_part_in_r²SCAN_eV": -3.4}], "in_r²SCAN": {"bader_charge_without_and_with_the_hole_e": [-0.72, -0.03], "species'_gain_of_bader_electrons_with_the_hole": 0.32, "correction_for_the_hole's_images_already_included_eV": 2.49}}, {"line": "C 1s", "atom": "C2", "which_is": "C in CH3F, bonded to 3 H and F", "atoms_like_it_with_itself": 1, "bond_lengths_ang": {"H": [1.08, 1.09, 1.09], "F": [1.46]}, "height_over_the_clean_face's_outermost_heavy_atom_ang": 1.4, "doubt": "Its energy was slow to settle, probably as electrons drifted into a level that the hole pulls down. So every functional's value may include some or all of that transfer, and a measured line may be split, or lie higher. ", "binding_energy_eV": {"r²SCAN": 292.38, "HSE06": 292.6, "PBEsol": 292.12}, "shifts": [{"from": "free CH3F's C bonded to 3 H and F", "eV": {"r²SCAN": -1.22, "HSE06": -1.02, "PBEsol": -1.41}, "initial-state_part_in_r²SCAN_eV": 1.65, "final-state_part_in_r²SCAN_eV": -2.87}], "in_r²SCAN": {"bader_charge_without_and_with_the_hole_e": [0.31, -0.64], "species'_gain_of_bader_electrons_with_the_hole": 0.44, "correction_for_the_hole's_images_already_included_eV": 2.53}}, {"line": "Si 2p3/2", "atom": "Si3", "which_is": "surface Si bonded to 3 Si, and to F of the species", "atoms_like_it_with_itself": 1, "bond_lengths_ang": {"Si": [2.35, 2.35, 2.38], "species F": [2.03]}, "height_over_the_clean_face's_outermost_heavy_atom_ang": -0.6, "binding_energy_eV": {"r²SCAN": 105.19, "HSE06": 105.33, "PBEsol": 105.19}, "shifts": [{"from": "the substrate's own line", "eV": {"r²SCAN": 0.94, "HSE06": 1.03, "PBEsol": 0.85}, "initial-state_part_in_r²SCAN_eV": 0.94, "final-state_part_in_r²SCAN_eV": 0.0}], "in_r²SCAN": {"bader_charge_without_and_with_the_hole_e": [0.0, -0.75], "correction_for_the_hole's_images_already_included_eV": 2.24}}], "agreement_of_the_functionals": {"shifts_whose_sign_they_agree_on": 3, "shifts_whose_sign_they_disagree_on": 0, "their_mean_span": "0.27 eV, or 32% of the shifts' mean size"}, "clean_face's_top_atoms'_binding_energies_in_r²SCAN_eV": ["Si bonded to 3 Si, 0.0 Å deep: 103.74", "Si bonded to 4 Si, 1.5 Å deep: 104.27", "Si bonded to 3 Si, 0.7 Å deep: 104.46"], "structure": {"about": "In Å, with z along the outward normal. The atoms with lines are numbered, and the rest of the species and the slab's nearest atoms follow.", "cell_ang": [[10.872, 0.0, 0.0], [0.0, 10.872, 0.0], [0.0, 0.0, 22.0]], "atoms": ["F1 0.00 0.00 0.00", "C2 -1.03 1.03 0.12", "Si3 0.57 -0.57 -1.87", "H -0.63 1.92 -0.36", "H -1.18 1.15 1.19", "H -1.91 0.64 -0.39", "Si 1.41 1.43 -2.79", "Si -1.43 -1.41 -2.79", "Si 2.20 -2.20 -1.27", "Si -3.29 3.29 -1.33", "Si -0.10 -2.62 -4.31", "Si 2.62 0.10 -4.31", "Si 1.27 -3.81 -2.77", "Si 3.81 -1.27 -2.77", "Si -4.18 1.61 -2.77", "Si -1.61 4.18 -2.77"]}, "run_times": ["the ground state of a slab in VASP, in PBEsol and then r²SCAN, with its answer to a field (77 atoms): 506 s on 16 vCPUs (AMD EPYC).", "the ground state of a slab in VASP, in PBEsol and then r²SCAN and then HSE06 (77 atoms): 374 s on 16 vCPUs (AMD EPYC).", "a core hole of a slab in VASP, in PBEsol and then r²SCAN, 3 runs (77 atoms): 230 to 331 s each on 16 vCPUs (AMD EPYC, Intel Xeon).", "a core hole of a slab in VASP, in PBEsol and then r²SCAN and then HSE06, 3 runs (77 atoms): 294 to 425 s each on 16 vCPUs (AMD EPYC, Intel Xeon)."]}